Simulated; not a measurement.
{"property": "how strain changes a hop's barrier", "host": "rhombohedral LaAlO3", "formula": "LaAlO3", "defect": "F on a site of O paired with a vacancy of O", "symbol": "F_O–v_O", "method": "Plane-wave PAW DFT, in a supercell of 160 sites with one k-point away from Γ, Gaussian smearing of 0.01 eV and no symmetry, at 0 K and without vibrations, dispersion or spin–orbit coupling. The starts are the lowest form and the highest saddle of the lowest path for long-range travel that a search with elastic bands had found in r²SCAN, without strain and with an older build. That path keeps the vacancy within 4.6 Å of the guest. r²SCAN relaxed the atoms to 0.005 eV/Å without strain, and to 0.01 at each strain of the series. The saddle, to twice those forces, came from a minimum-mode search that tested its curvature and order once but not its ends, and was mostly followed by relaxations across that mode and our own Newton steps along it. HSE06 and PBEsol each moved the atoms again, without strain. Each method has its own lattice and elastic constants, and its cutoff's middle is 570 eV in r²SCAN, 510 eV in HSE06 and 510 eV in PBEsol. Each relaxed cell was searched for lower electronic states. A strained one starts from the unstrained structure and magnetic order, so another form may come lower under strain. Dipoles come from the stress less the perfect supercell's, averaged over the defect's own symmetry. Charged formation energies have Kumagai and Oba's correction, with r²SCAN's static permittivity and its slope in the strain. Their dipoles take the band edge's own slope, in place of the program's estimated offset. A barrier is a plain difference of energies.", "known_error": "This kind missed its check against measurements. The main methods missed five measured migration volumes, all small, by 93% of their mean size on average. Only one was in a host with a gap, germanium, where r²SCAN has the right sign but over twice the size. No saddle's anisotropy was checked. A migration volume can depend on the supercell's size, mostly in oxides and Ge. In r²SCAN a larger supercell changed 13 of 77 migration volumes by over 10% and 0.5 Å³, with a median of 19% among those. Ten of them were among the 32 in oxides, and two among the five in Ge.", "definitions": "Strain and stress are positive in tension. The conventional cell's a lies along x and its b in the plane of x and y, and tensors are listed as xx, yy, zz, yz, xz and xy. The elastic dipole is minus the formation energy's slope in the strain, with the atoms' chemical potentials fixed. The relaxation volume is that energy's slope in the pressure, where 1 Å³ is 6.24 meV/GPa. It's the crystal's change of volume at a fixed number of sites. An atom's listed neighbours are only its nearest, and may leave out bonds that are over about a tenth longer. So these volumes and the series leave out the new site that a vacancy's atom may take elsewhere, which its formation volume and enthalpy would include. A charged defect's values depend on where its electrons go, and have the Fermi level tied to the valence band's top unless they name the conduction band. Where a strain splits either edge, dipoles and slopes take its mean. The barrier is the saddle's energy over the lowest form's, which needn't lie beside it, and leaves out the defect's formation. The migration dipole is the saddle's less the mean over the lowest form's orientations, and a positive migration volume means that pressure raises the barrier. Under biaxial strain the crystal is a film on the named plane with a free face, and under uniaxial stress a bar along the named direction with free sides, both by linear elasticity. Slopes are for the printed orientation under each equivalent plane or direction. The series takes at each sign the one that lowers the energy most, as if the defect could turn, and does so for the form and the saddle separately, so it gives the easiest copy of this hop, which needn't be enough for long-range travel. The barrier's slopes hold only while a strain splits the lowest form's orientations by less than kT.", "notes": ["This host's stress is far from linear in a strain of 1%, so its elastic constants, and the volumes and slopes that rest on them, are rough.", "The guest and the vacancy have formal charges of one sign, so the pair may not stay together.", "Another saddle on the path lay within 0.15 eV of this one, and could become the highest under strain.", "Another form lay within 0.15 eV of the lowest, and could fall below it under strain.", "At the charge +3: In the search this pair lay above its separated parts at every Fermi level, so it isn't bound, and would last only while they can't move.", "This charge needn't be the stable one at a given Fermi level.", "The series has no value for the lowest form at a biaxial strain of -2% and a biaxial strain of -1%, since the whole supercell distorted, so the strained host may not be stable around it.", "The test that the saddle is of first order didn't settle.", "At a biaxial strain of -2% in r²SCAN, the saddle may have changed its form, as an atom moved 0.20 Å and its energy is 163 meV higher than the stresses account for.", "At a biaxial strain of -1% in r²SCAN, the saddle may have changed its form, as its energy is 27 meV lower than the stresses account for."], "host_crystal": {"space_group": "R-3c", "a_b_c_Å": {"r²SCAN": [5.369, 5.369, 13.111], "HSE06": [5.359, 5.359, 13.07], "PBEsol": [5.354, 5.354, 13.05]}, "volume_per_atom_Å3": {"r²SCAN": 10.91, "HSE06": 10.83, "PBEsol": 10.8}, "bulk_modulus_GPa": {"r²SCAN": 200, "HSE06": 200, "PBEsol": 195}, "elastic_constants_in_r²SCAN_GPa": {"C11": 335, "C12": 164, "C13": 95, "C14": 47, "C24": -47, "C33": 427, "C44": 114, "C56": 47, "C66": 86}, "band_gap_eV": {"r²SCAN": 4.39, "HSE06": 5.46, "PBEsol": 3.94}, "gap_under_pressure_meV_per_GPa": {"r²SCAN": -5.9, "HSE06": -9.1, "PBEsol": -7.3}}, "lowest_form": {"charge": 3, "net_spin_μB": 0, "structure_in_r²SCAN": {"point_group_within_0.1_Å": "1", "in_words": "One F has 2 Al at 1.98 Å and 4 La at 2.67 to 2.84 Å, and lies on a site of O, which in the perfect crystal has 6 neighbours at a mean 2.42 Å. A site of O, which in the perfect crystal has 6 neighbours at a mean 2.42 Å, is empty, with 2 Al at 2.07 Å, 1 La at 2.64 Å and 3 La at 2.79 to 2.94 Å from its middle.", "nearest_atoms_Å": ["F 1.22 0.79 -1.12", "Al 1.31 2.37 0.08", "Al 1.30 -0.86 -2.20", "Al -1.39 -2.47 -0.08", "Al -1.39 0.90 2.29", "La 1.42 -0.84 1.18", "La -1.45 0.82 -1.15", "La 1.31 2.35 -3.32", "La -1.37 -2.41 3.39", "La 4.05 0.76 -1.08", "La -4.16 -0.80 1.12"]}, "Bader_charges_and_volumes_in_r²SCAN": "F -0.91 e and 10.1 Å³; the perfect host's Al +2.60 e and 3.0 Å³; the perfect host's La +2.14 e and 16.6 Å³; the perfect host's O -1.58 e and 11.6 Å³", "elastic_dipole_eV": {"r²SCAN": [0.7, 1.2, 4.5, -1.0, 0.5, 0.6], "HSE06": [0.7, 1.7, 4.7, -1.0, 0.5, 0.8], "PBEsol": [0.4, 1.9, 5.3, -0.9, 0.2, 1.3]}, "relaxation_volume_Å3": {"r²SCAN": 1.7, "HSE06": 1.8, "PBEsol": 2.0}, "relaxation_volume_with_the_Fermi_level_at_the_conduction_band_Å3": {"r²SCAN": -1.2, "HSE06": -2.5, "PBEsol": -1.5}}, "saddle": {"charge": 3, "net_spin_μB": 0, "structure_in_r²SCAN": {"point_group_within_0.1_Å": "1", "in_words": "One F has 2 Al at 1.99 to 2.02 Å and 4 La at 2.68 to 2.87 Å, and lies on a site of O, which in the perfect crystal has 6 neighbours at a mean 2.42 Å. One O lies between the sites, with 1 Al at 1.75 Å and 2 La at 2.30 to 2.31 Å. A site of O, which in the perfect crystal has 6 neighbours at a mean 2.42 Å, is empty, with 2 Al at 2.02 to 2.08 Å, 3 La at 2.65 to 2.79 Å and 1 La at 2.97 Å from its middle. A site of O, which in the perfect crystal has 6 neighbours at a mean 2.42 Å, is empty, with 2 Al at 2.01 to 2.06 Å, 1 La at 2.62 Å and 3 La at 2.78 to 2.93 Å from its middle.", "nearest_atoms_Å": ["O -0.39 0.20 -0.39", "F 1.37 -0.30 1.59", "Al -1.29 -0.30 -1.81", "Al 1.62 -1.96 0.53", "Al 1.48 1.37 2.73", "Al -1.20 2.96 0.60", "La 1.57 1.37 -0.66", "La -1.31 -0.30 1.67", "La -1.27 -3.47 -0.60", "La 1.49 -1.85 3.86", "La -1.18 2.90 -2.87", "La 1.53 -1.84 -2.89", "La 4.24 -0.24 1.61", "La -3.97 1.28 -0.60"]}, "Bader_charges_and_volumes_in_r²SCAN": "F -0.91 e and 10.5 Å³; O -1.52 e and 14.3 Å³", "elastic_dipole_eV": {"r²SCAN": [8.3, 5.1, 11.4, 0.1, -1.2, 0.8], "HSE06": [8.5, 5.0, 11.8, 0.2, -1.1, 0.4], "PBEsol": [8.2, 4.2, 11.8, -0.1, -0.6, -0.1]}, "relaxation_volume_Å3": {"r²SCAN": 6.5, "HSE06": 6.7, "PBEsol": 6.5}, "relaxation_volume_with_the_Fermi_level_at_the_conduction_band_Å3": {"r²SCAN": 3.7, "HSE06": 2.3, "PBEsol": 3.0}}, "hop": {"largest_moves_between_its_ends": "O by (1.0, -2.1, 0.0) Å", "barrier_eV": {"r²SCAN": 0.72, "HSE06": 0.69, "PBEsol": 0.73}, "migration_dipole_eV": {"r²SCAN": [7.3, 4.2, 7.0, 0.1, -1.2, 0.8], "HSE06": [7.4, 3.8, 7.1, 0.2, -1.1, 0.4], "PBEsol": [7.1, 3.1, 6.6, -0.1, -0.6, -0.1]}, "migration_volume_Å3": {"r²SCAN": 4.9, "HSE06": 4.9, "PBEsol": 4.6}, "slopes_of_the_barrier": {"meV_per_%_of_biaxial_strain": {"(0 0 1)": {"r²SCAN": -84, "HSE06": -80, "PBEsol": -70}}, "meV_per_%_of_strain_under_uniaxial_stress": {"[1 0 0]": {"r²SCAN": -43, "HSE06": -44, "PBEsol": -45}, "[1 1 0]": {"r²SCAN": -25, "HSE06": -16, "PBEsol": 5}, "[0 1 0]": {"r²SCAN": 11, "HSE06": 7, "PBEsol": 13}}}, "classical_rates_with_an_assumed_prefactor_of_1e13_per_s": {"at_400_°C": {"log10_of_hops_per_s": {"r²SCAN": 7.6, "HSE06": 7.9, "PBEsol": 7.5}, "factor_at_1_GPa_of_pressure": {"r²SCAN": 0.59, "HSE06": 0.59, "PBEsol": 0.61}, "range_of_the_methods_in_decades": 0.4}}}, "agreement_of_the_methods": "Each of the defect's volumes and slopes has 3 methods. Of the 9 that aren't close to zero, they differ on the sign of 1 (the uniaxial slope for the barrier on [1 1 0]), and their range is a median 17% of the largest size.", "series_in_r²SCAN": {"hydrostatic_pressure": {"volume_change_%": [-1.5, 0.0, 1.5], "pressure_GPa": [3.11, 0.0, -2.89], "lowest_form": {"mean_distance_from_F_to_its_2_nearest_Al_Å": [1.962, 1.978, 1.994], "mean_distance_from_an_empty_site_of_O_to_its_neighbours_Å": [2.534, 2.55, 2.566]}, "saddle": {"mean_distance_from_F_to_its_2_nearest_Al_Å": [1.986, 2.004, 2.024], "mean_distance_from_an_empty_site_of_O_to_its_neighbours_less_any_that_has_left_its_site_Å": [2.525, 2.54, 2.555]}, "barrier_eV": [0.81, 0.718, 0.626]}, "biaxial_strain_on_(0 0 1)": {"strain_%": [-2.0, -1.0, 0.0, 1.0, 2.0], "stress_GPa": [-9.87, -4.75, 0.0, 4.41, 8.51], "volume_change_per_unit_strain": 1.56, "lowest_form": {"mean_distance_from_F_to_its_2_nearest_Al_Å": [null, null, 1.978, 1.996, 2.016], "mean_distance_from_an_empty_site_of_O_to_its_neighbours_Å": [null, null, 2.55, 2.568, 2.587]}, "saddle": {"mean_distance_from_F_to_its_2_nearest_Al_Å": [1.966, 1.983, 2.004, 2.025, 2.048], "mean_distance_from_an_empty_site_of_O_to_its_neighbours_less_any_that_has_left_its_site_Å": [2.51, 2.524, 2.54, 2.557, 2.574]}, "barrier_eV": [null, null, 0.718, 0.633, 0.547]}, "uniaxial_stress_along_[1 0 0]_unless_another_is_named": {"strain_%": [-1.0, 0.0, 1.0], "stress_GPa": [-2.92, 0.0, 3.09], "volume_change_per_unit_strain": 0.35, "lowest_form": {"direction": ["[0 1 0]", null, "[1 1 0]"], "mean_distance_from_F_to_its_2_nearest_Al_Å": [1.973, 1.978, 2.0], "mean_distance_from_an_empty_site_of_O_to_its_neighbours_Å": [2.547, 2.55, 2.552]}, "saddle": {"direction": ["[0 1 0]", null, "[1 0 0]"], "mean_distance_from_F_to_its_2_nearest_Al_Å": [1.978, 2.004, 1.989], "mean_distance_from_an_empty_site_of_O_to_its_neighbours_less_any_that_has_left_its_site_Å": [2.538, 2.54, 2.545]}, "barrier_eV": [0.715, 0.718, 0.691]}}, "run_times": ["r²SCAN relaxation and search for lower states of the perfect supercell, in the DFT code (160 atoms): 339 s on 8 vCPUs (AMD EPYC).", "r²SCAN relaxation and search for lower states, in the DFT code (159 atoms): 329 s on 8 vCPUs (AMD EPYC 9755).", "r²SCAN relaxations and searches for lower states under strain of the perfect supercell, in the DFT code, 5 runs (160 atoms): 477 to 950 s each on 8 vCPUs (AMD EPYC).", "r²SCAN relaxations and searches for lower states under strain, in the DFT code (159 atoms): 1,931 s on 8 vCPUs (Intel Xeon).", "r²SCAN saddle search and search for lower states, in the DFT code (159 atoms): 1,513 s on 8 vCPUs (AMD EPYC).", "r²SCAN saddle searches and searches for lower states under strain, in the DFT code (159 atoms): 2,730 s on 8 vCPUs (AMD EPYC 9755).", "HSE06 relaxation and search for lower states of the perfect supercell, in the DFT code (160 atoms): 37 s on one H200.", "HSE06 relaxation and search for lower states, in the DFT code (159 atoms): 34 s on one H100.", "HSE06 saddle search and search for lower states, in the DFT code (159 atoms): 35 s on one H100.", "PBEsol relaxation and search for lower states of the perfect supercell, in the DFT code (160 atoms): 165 s on 8 vCPUs (AMD EPYC).", "PBEsol relaxation and search for lower states, in the DFT code (159 atoms): 147 s on 8 vCPUs (AMD EPYC 9755).", "PBEsol saddle search and search for lower states, in the DFT code (159 atoms): 190 s on 8 vCPUs (AMD EPYC 9755)."]}